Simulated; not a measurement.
{"formula": "AgAlS2", "space_group": "I-42d", "property": "electronic permittivity and Born charges", "method": {"name": "HSE06 perturbation theory, with the ions held, on the structure from r²SCAN", "program": "dft", "known_error": "In our tests of HSE06 on 19 crystals without moments, the electronic permittivity was typically 2% from the measured one, and at worst 35% too low."}, "notes": ["The indices and the reflectance, at normal incidence, hold well below the gap and above the vibrations, and the polarisability is by Clausius and Mossotti's relation. A single permittivity is a mean over directions, and the single index and the reflectance follow from the mean electronic permittivity. The principal indices are listed lowest first, and the birefringence is their spread.", "Tensors have x along a and y in the plane of a and b, and a Born tensor is that of the atom at its site's listed position, with a row for each direction of the field.", "The structure's stability wasn't tested in HSE06.", "The remaining notes are on the crystal's structure and ground state.", "r²SCAN puts Cu's and Ag's filled d levels too high, so such a compound's gap is typically 0.6 to 1.1 eV too narrow, and can close."], "values": {"electronic_permittivity": 5.03, "refractive_index": 2.24, "principal_refractive_indices": [2.197, 2.265, 2.265], "birefringence": 0.068, "reflectance_below_the_gap": 0.147, "electronic_polarisability_Å3_per_formula_unit": 11.6, "electronic_permittivity_tensor": [[5.13, 0, 0], [0, 5.13, 0], [0, 0, 4.83]], "born_charges_e": [{"site": "Ag", "mean": 1.06, "tensor": [[1.14, -0.05, 0], [0.05, 1.14, 0], [0, 0, 0.89]]}, {"site": "Al", "mean": 2.65, "tensor": [[2.64, -0.05, 0], [0.05, 2.64, 0], [0, 0, 2.69]]}, {"site": "S", "mean": -1.85, "tensor": [[-1.73, 0, 0], [0, -2.04, 0.65], [0, 0.56, -1.79]]}]}, "measured": ["Measured: refractive index 2.3 (chalcopyrite)."], "structure": {"cell": {"a": 5.731, "c": 10.342}, "sites": [["Ag", "4a", 0, 0, 0], ["Al", "4b", 0, 0, 0.5], ["S", "8d", 0.2952, 0.25, 0.125]], "relaxed_in": "r²SCAN", "starting_structure": "a measured one from the Crystallography Open Database"}, "ground_state": {"method": "r²SCAN", "program": "dft", "energy_above_hull_meV_per_atom": 0, "magnetic_order": "none"}, "run_times": {"this_property": ["HSE06 single point (8 atoms, 3×3×3 k-mesh): 36 s on 16 vCPUs (Intel Xeon).", "HSE06 DFPT permittivity and Born charges with their ground state (8 atoms, 3×3×3 k-mesh, 4×4×4 k-mesh for the field's response in a reduced basis, 3×3×3 k-mesh for the exact exchange in that response): 16 min on 16 vCPUs (Intel Xeon).", "Together these used 4.4 vCPU-hours."]}}